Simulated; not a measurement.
{"formula": "BaMoF5", "space_group": "C2/c", "property": "band gap", "method": {"name": "HSE06, without phonons or spin–orbit coupling", "program": "dft", "known_error": "In our one test on a magnet of a 4d or 5d metal HSE06's gap was about 2 eV wider than the measured one, and in 44 magnetic insulators of 3d metals it missed by 0.7 eV on average."}, "notes": ["Excitations within a partly filled d shell can absorb light far below this gap.", "An atomic sphere holds only a third to three quarters of a 4d or 5d ion's spin.", "Coordinates of k are in the reciprocal axes of the conventional cell.", "The remaining notes are on the crystal's structure and ground state.", "The gap in r²SCAN+U may be too narrow, but a U on Mo or W can also open a gap in a crystal that is really a metal.", "r²SCAN+U can choose the wrong magnetic order, or give one to a crystal that really has none."], "caution": "The crystal's structure or ground state is in some doubt; see the notes after the results.", "values": {"band_gap_eV": 3.79, "gap_type": "direct", "valence_top_at": "zone-boundary point k = (1, 0, 0)", "conduction_bottom_at": "zone-boundary point k = (1, 0, 0)", "least_direct_gap_eV": 3.79, "sizes_of_the_largest_moments_within_atomic_spheres_μB": {"Mo": 1.71}}, "structure": {"cell": {"a": 10.001, "b": 7.269, "c": 8.281, "beta": 114.44}, "sites": [["Ba", "4e", 0, 0.4558, 0.25], ["Mo", "4a", 0, 0, 0], ["F", "4e", 0, 0.067, 0.25], ["F", "8f", 0.0095, 0.2823, 0.9725], ["F", "8f", 0.2225, 0.019, 0.6128]], "relaxed_in": "r²SCAN+U (U = 2.7 eV on Mo)", "starting_structure": "a calculated one from the Alexandria database"}, "ground_state": {"method": "r²SCAN+U", "program": "dft", "energy_above_hull_meV_per_atom": 45, "band_gap_eV": 3.94, "magnetic_order": "antiferromagnetic"}, "notes_on_the_results": {"notes": ["The remaining notes are on the crystal's structure and ground state.", "The crystal lies 45 meV per atom above another structure of this formula, one built by analogy with a form of BaCrF₅, in space group P2_12_12_1."]}, "run_times": {"this_property": ["HSE06 single point with band energies (14 atoms, 18 k-points, bands at 5 k-points, spin-polarised): 31 s on 16 vCPUs (AMD EPYC).", "PBEsol+U single point (14 atoms, 12 k-points, spin-polarised): 9 s on 4 vCPUs (AMD EPYC).", "HSE06 single point (14 atoms, 18 k-points, spin-polarised): 97 s on 16 vCPUs (AMD EPYC).", "Together these used 35 vCPU-minutes."]}}